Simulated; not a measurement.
{"material": "amorphous SiO₂/largely crystalline HfO₂ with an oxide layer of 75% Li and 25% Ta", "family": "dipole layers between amorphous silica and largely crystalline hafnia", "design": {"dopant": "Ta", "codopant": "Li", "share": 75}, "added_cations_1e14_per_cm2": {"Li": 5.44, "Ta": 1.81}, "method": "Learned potentials made this structure. NEP89 quenched the two films, and PET-MAD relaxed them, and then, with every mass set to 25 u, melted the middle of the stack at 5000 K, held it at 3200 K for 4.5 ps, cooled it to 1400 K in 9 ps and then to 100 K, and relaxed it. r²SCAN at 500 eV (PAW, Γ point, dipole correction) then relaxed it for up to 12 steps, towards 0.12 eV/Å. Atoms tagged 0 stayed where the potentials put them, and those tagged 2 moved as one body. The undoped stacks' and crystalline oxides' values were calculated beforehand in the DFT code, with the same PAW files. A threshold shift is the vacuum step of a blank, which is the same stack with a layer of HfO₂, less this stack's.", "check_against_measurements": "This method missed its check: for six elements, differences between mean shifts were 0.32 V off, where 0.25 was allowed and predicting no change gives 0.44. That supports a large change's direction, and not its size. The other quantities are unchecked. No measured shift was compared for Li.", "limits": "There is no silicon channel, gate metal or fixed charge, and the layer was put at the interface by hand. The potentials have no explicit long-range electrostatics. PET-MAD's energies favour large dipoles more than r²SCAN's do, so it probably exaggerates differences between layers. The slab's free faces can set its gap. The melt's height is fixed by an assumed volume for each oxide, which the added thickness mostly repeats.", "note": "This is one small glass. Its step scatters from glass to glass by 0.6 to 1.2 V, depending on the layer, so only the mean of many is a prediction. A state's shares are as the DFT code divides it among the atoms, and another division would give other shares.", "zero_of_the_shifts": "The blank only adds HfO₂ to HfO₂, which should shift nothing, yet its vacuum step lies 0.26 ± 0.05 V from that of the stack with no layer, for an unknown cause. So the zero of these shifts is unsure by about that much, and those from the blank were mostly more negative than the measured ones.", "threshold_shift_of_all_cells_V": {"mean": -0.899, "standard_error": 0.077, "cells": 127, "mean_from_the_stack_with_no_layer": -0.644}, "r2SCAN": {"vacuum_step_hafnia_less_silica_eV": 1.478, "slab_gap_eV": 2.725, "highest_filled_state_shares": {"O": 0.95, "Si": 0.0, "Hf": 0.05, "Li": 0.0, "Ta": 0.0}, "lowest_empty_state_shares": {"O": 0.65, "Si": 0.3, "Hf": 0.0, "Li": 0.05, "Ta": 0.0}, "threshold_shift_V": -3.027, "largest_force_left_eV_per_angstrom": 0.046, "dopants": {"Li": {"effective_coordination_number": 2.68, "oxygen_bond_angstrom": 1.916, "share_of_its_oxygens_on_Si": 0.33, "share_of_its_oxygens_on_Hf": 0.73}, "Ta": {"effective_coordination_number": 4.41, "oxygen_bond_angstrom": 1.902, "share_of_its_oxygens_on_Si": 0.3, "share_of_its_oxygens_on_Hf": 0.6}}, "Si_O_Si_bridges": 44, "oxygens_on_one_Si": 8, "O_O_bonds": 0}, "structure_from_the_learned_potentials": {"cell_angstrom": [10.5, 10.5, 28.0], "elements": "O O Si O O O O O O O Si O O O Si Si O O Si Si O O Si Si O O Si O Si Si O Si Si Si Si Si O Si Si O Si O Si O O O O O Si O O O O O O Si O O O O O O O Si O O Si O O O O O Hf O O Hf O O O O O Hf Hf Hf O Hf O O O O Hf O O O Hf O O Hf Hf O O O O O O O Hf O O O Hf Hf Hf O O O O O O O O Hf O O O Hf Hf Hf O Hf O Hf O O Hf O O O O Hf Hf Hf O O O Li Li O O Li O O Li O Li O Li Ta Ta O", "tags": "0101110100101101000010010111110001110000000001010000111101111101111110002112122122111122222122111122112112122111211221212211211212222112112212211111111111111111", "positions_angstrom": [[8.918, 8.432, 8.36], [3.412, 0.225, 12.324], [9.775, 1.052, 7.127], [7.743, 10.004, 10.155], [9.963, 8.28, 11.063], [5.706, 0.716, 11.27], [4.837, 8.443, 7.958], [8.723, 8.041, 18.768], [6.283, 1.078, 8.574], [0.777, 1.049, 6.539], [6.184, 7.761, 12.738], [5.702, 6.305, 5.53], [1.106, 0.036, 10.764], [4.971, 6.638, 9.955], [7.134, 6.383, 6.402], [2.512, 9.874, 11.227], [3.78, 4.45, 5.275], [2.109, 9.531, 5.414], [1.842, 8.138, 6.256], [5.511, 2.351, 7.929], [6.319, 7.88, 14.316], [2.535, 3.349, 7.229], [4.111, 5.93, 5.926], [7.906, 3.829, 10.395], [6.579, 3.515, 7.706], [0.166, 7.334, 13.479], [0.583, 1.265, 9.854], [3.705, 4.998, 11.498], [0.7, 7.614, 12.001], [8.598, 9.196, 11.362], [4.159, 5.885, 7.55], [8.142, 3.76, 7.428], [2.794, 3.078, 8.798], [10.243, 3.305, 12.06], [2.111, 4.938, 11.146], [9.801, 7.613, 14.876], [8.94, 2.442, 6.827], [2.239, 0.499, 6.113], [9.228, 8.556, 6.77], [8.087, 7.658, 6.0], [5.133, 6.892, 8.393], [8.111, 5.044, 6.403], [3.501, 2.99, 5.964], [4.367, 2.756, 8.997], [4.866, 2.257, 6.454], [10.408, 2.313, 10.819], [2.849, 6.98, 5.607], [6.425, 4.523, 10.594], [3.508, 9.333, 8.288], [3.264, 0.193, 7.394], [6.653, 6.576, 7.944], [2.259, 8.384, 7.825], [7.591, 8.116, 11.978], [1.234, 6.336, 11.106], [1.198, 4.053, 12.178], [5.043, 10.37, 12.509], [0.204, 7.961, 6.312], [2.157, 4.314, 9.64], [7.654, 2.23, 10.487], [5.806, 6.231, 12.418], [5.09, 8.784, 12.109], [0.819, 0.049, 14.252], [8.663, 4.085, 8.939], [6.84, 0.899, 10.152], [3.41, 9.621, 9.873], [8.974, 4.248, 11.569], [5.213, 5.505, 11.12], [1.953, 1.784, 9.21], [9.903, 2.448, 13.388], [9.102, 10.183, 6.518], [2.8, 1.732, 5.182], [9.939, 0.973, 8.746], [10.35, 8.144, 22.392], [5.146, 0.061, 19.183], [5.123, 2.76, 19.137], [6.849, 2.896, 22.394], [1.687, 5.32, 19.084], [1.602, 4.19, 22.766], [3.349, 1.421, 21.004], [3.754, 2.795, 17.038], [10.348, 9.396, 20.808], [3.349, 2.895, 22.392], [5.105, 1.407, 17.672], [10.387, 9.278, 18.71], [8.507, 0.113, 19.062], [8.562, 6.52, 17.388], [8.6, 1.751, 22.818], [3.349, 6.672, 21.006], [6.85, 6.671, 21.006], [8.598, 9.44, 22.766], [8.6, 5.559, 21.293], [7.273, 8.151, 16.764], [10.35, 6.674, 21.002], [1.598, 1.749, 22.816], [1.55, 1.353, 17.286], [5.755, 0.056, 13.927], [2.013, 8.552, 11.994], [10.356, 3.946, 18.704], [3.35, 8.145, 22.393], [5.099, 1.749, 22.818], [10.374, 0.142, 17.199], [8.97, 9.035, 14.555], [10.349, 1.422, 21.005], [5.102, 5.267, 19.187], [3.182, 7.83, 16.997], [5.1, 6.999, 22.818], [7.07, 9.528, 15.31], [6.848, 9.395, 20.809], [10.348, 4.146, 20.812], [4.118, 4.026, 14.262], [6.806, 9.117, 18.649], [8.592, 1.458, 17.475], [6.851, 8.144, 22.393], [1.583, 0.059, 19.139], [10.27, 5.379, 17.313], [5.095, 4.19, 22.767], [8.596, 4.191, 22.768], [1.556, 5.249, 15.403], [6.85, 1.422, 21.006], [3.342, 0.218, 17.221], [8.602, 6.999, 22.818], [5.099, 0.309, 21.293], [6.56, 10.492, 17.043], [1.65, 2.8, 18.667], [3.349, 4.145, 20.808], [3.466, 4.025, 18.747], [6.823, 4.043, 18.678], [1.598, 0.31, 21.291], [5.138, 8.1, 18.723], [5.099, 5.56, 21.294], [5.098, 9.439, 22.766], [8.598, 0.31, 21.293], [6.849, 4.144, 20.81], [6.816, 2.518, 17.215], [3.319, 9.097, 18.538], [1.597, 9.44, 22.764], [9.002, 10.44, 12.292], [8.613, 2.847, 18.964], [3.349, 9.394, 20.809], [10.349, 2.895, 22.394], [1.702, 6.522, 17.192], [1.598, 5.56, 21.294], [1.598, 6.999, 22.818], [8.373, 0.837, 15.354], [10.188, 2.674, 16.996], [4.902, 6.527, 17.693], [7.24, 9.032, 8.565], [0.128, 7.772, 16.271], [6.927, 5.405, 17.126], [10.078, 7.461, 9.325], [1.406, 8.007, 18.71], [3.407, 5.225, 17.085], [10.414, 4.276, 15.696], [8.544, 5.336, 19.169], [6.814, 6.177, 15.238], [1.913, 2.284, 15.425], [2.385, 1.02, 14.12], [2.94, 3.939, 15.558], [9.658, 0.58, 13.974], [8.761, 6.414, 15.196]]}, "structure_after_r2SCAN": {"cell_angstrom": [10.5, 10.5, 28.0], "elements": "O O Si O O O O O O O Si O O O Si Si O O Si Si O O Si Si O O Si O Si Si O Si Si Si Si Si O Si Si O Si O Si O O O O O Si O O O O O O Si O O O O O O O Si O O Si O O O O O Hf O O Hf O O O O O Hf Hf Hf O Hf O O O O Hf O O O Hf O O Hf Hf O O O O O O O Hf O O O Hf Hf Hf O O O O O O O O Hf O O O Hf Hf Hf O Hf O Hf O O Hf O O O O Hf Hf Hf O O O Li Li O O Li O O Li O Li O Li Ta Ta O", "tags": "0101110100101101000010010111110001110000000001010000111101111101111110002112122122111122222122111122112112122111211221212211211212222112112212211111111111111111", "positions_angstrom": [[8.918, 8.432, 8.36], [3.438, 0.286, 12.282], [9.775, 1.052, 7.127], [7.752, 10.045, 10.118], [10.022, 8.382, 10.94], [5.7, 0.8, 11.212], [4.837, 8.443, 7.958], [8.848, 8.498, 18.642], [6.283, 1.078, 8.574], [0.777, 1.049, 6.539], [6.274, 7.865, 12.707], [5.702, 6.305, 5.53], [1.119, 0.124, 10.787], [4.997, 6.685, 9.952], [7.134, 6.383, 6.402], [2.525, 9.944, 11.218], [3.78, 4.45, 5.275], [2.109, 9.531, 5.414], [1.842, 8.138, 6.256], [5.511, 2.351, 7.929], [6.431, 8.05, 14.268], [2.535, 3.349, 7.229], [4.111, 5.93, 5.926], [7.904, 3.87, 10.404], [6.579, 3.515, 7.706], [0.142, 7.4, 13.311], [0.58, 1.318, 9.851], [3.717, 5.085, 11.46], [0.733, 7.684, 11.875], [8.663, 9.281, 11.316], [4.159, 5.885, 7.55], [8.142, 3.76, 7.428], [2.794, 3.078, 8.798], [10.267, 3.404, 12.012], [2.131, 5.019, 11.096], [9.904, 7.819, 14.74], [8.94, 2.442, 6.827], [2.239, 0.499, 6.113], [9.228, 8.556, 6.77], [8.087, 7.658, 6.0], [5.133, 6.892, 8.393], [8.111, 5.044, 6.403], [3.501, 2.99, 5.964], [4.367, 2.756, 8.997], [4.866, 2.257, 6.454], [10.452, 2.464, 10.724], [2.849, 6.98, 5.607], [6.428, 4.57, 10.591], [3.508, 9.333, 8.288], [3.264, 0.193, 7.394], [6.653, 6.576, 7.944], [2.259, 8.384, 7.825], [7.678, 8.162, 11.905], [1.254, 6.415, 10.951], [1.201, 4.182, 12.137], [5.064, 10.455, 12.456], [0.204, 7.961, 6.312], [2.183, 4.328, 9.618], [7.672, 2.27, 10.473], [5.862, 6.335, 12.399], [5.182, 8.877, 12.05], [0.932, 0.164, 14.092], [8.663, 4.085, 8.939], [6.866, 0.936, 10.137], [3.404, 9.662, 9.852], [8.975, 4.332, 11.545], [5.239, 5.572, 11.145], [1.948, 1.782, 9.157], [9.924, 2.522, 13.297], [9.102, 10.183, 6.518], [2.8, 1.732, 5.182], [9.939, 0.973, 8.746], [10.444, 8.626, 22.272], [5.238, 0.524, 19.064], [5.212, 3.201, 18.968], [6.944, 3.378, 22.275], [1.813, 5.793, 18.952], [1.697, 4.671, 22.647], [3.444, 1.902, 20.885], [3.698, 3.124, 16.973], [10.442, 9.877, 20.689], [3.444, 3.376, 22.273], [5.173, 1.801, 17.531], [10.478, 9.749, 18.619], [8.592, 0.572, 18.904], [8.623, 6.906, 17.353], [8.694, 2.232, 22.699], [3.444, 7.153, 20.887], [6.945, 7.152, 20.887], [8.692, 9.921, 22.647], [8.694, 6.04, 21.174], [7.344, 8.486, 16.705], [10.445, 7.155, 20.883], [1.693, 2.23, 22.697], [1.68, 1.801, 17.229], [5.751, 0.221, 13.862], [2.065, 8.585, 11.924], [10.459, 4.394, 18.608], [3.444, 8.626, 22.274], [5.194, 2.23, 22.698], [10.506, 0.58, 17.066], [9.033, 9.214, 14.412], [10.443, 1.904, 20.886], [5.182, 5.713, 19.046], [3.37, 8.181, 16.929], [5.195, 7.48, 22.699], [7.106, 9.787, 15.243], [6.943, 9.876, 20.69], [10.443, 4.627, 20.692], [4.17, 4.342, 14.14], [6.878, 9.556, 18.557], [8.74, 1.908, 17.338], [6.945, 8.625, 22.274], [1.692, 0.517, 19.022], [10.377, 5.857, 17.255], [5.19, 4.671, 22.647], [8.69, 4.672, 22.649], [1.587, 5.552, 15.246], [6.944, 1.903, 20.887], [3.42, 0.576, 17.074], [8.696, 7.48, 22.699], [5.194, 0.79, 21.174], [6.485, 10.793, 16.868], [1.712, 3.253, 18.613], [3.444, 4.626, 20.689], [3.554, 4.471, 18.638], [6.897, 4.425, 18.572], [1.693, 0.791, 21.172], [5.234, 8.543, 18.681], [5.194, 6.041, 21.174], [5.193, 9.92, 22.647], [8.692, 0.792, 21.174], [6.944, 4.625, 20.691], [6.917, 2.858, 17.083], [3.408, 9.513, 18.434], [1.692, 9.921, 22.645], [9.071, 10.557, 12.186], [8.716, 3.29, 18.831], [3.444, 9.875, 20.69], [10.444, 3.376, 22.275], [1.823, 6.929, 17.054], [1.693, 6.041, 21.174], [1.693, 7.48, 22.699], [8.465, 1.007, 15.288], [10.305, 3.142, 16.87], [4.941, 7.003, 17.575], [7.23, 8.948, 8.661], [0.372, 8.111, 15.984], [7.036, 5.736, 17.008], [10.108, 7.452, 9.304], [1.481, 8.47, 18.508], [3.468, 5.568, 16.902], [10.356, 4.856, 15.62], [8.61, 5.779, 19.071], [6.952, 6.335, 15.173], [2.006, 2.544, 15.264], [2.536, 1.057, 14.269], [2.961, 4.249, 15.415], [9.75, 0.656, 13.908], [8.886, 6.638, 15.16]]}, "run_times": ["melt and quench of 2 cells with the learned potential PET-MAD, 64 runs (160 atoms): 2,686 to 5,239 s each on 4 vCPUs (AMD EPYC, Intel Xeon).", "r²SCAN relaxation, 127 runs (160 atoms): 99 to 911 s each on 16 vCPUs (AMD EPYC, Intel Xeon).", "HSE06 single point, 3 runs (160 atoms): 622 to 738 s each on 16 vCPUs (Intel Xeon)."]}